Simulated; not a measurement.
{"formula": "Co3AsO8", "space_group": "C2/m", "property": "infrared spectrum", "method": {"name": "r²SCAN+U (U = 2.3 eV on Co), from the harmonic vibrations at Γ and the Born charges, with those charges from Berry phases, and with the electronic permittivity in HSE06", "program": "dft", "known_error": "In our tests of r²SCAN on 200 measured infrared and Raman lines of 41 crystals, half of the frequencies were within 1.6% and nine in ten within 7%, soft ones worst, but no intensity was compared with a measurement; none of those tests was on a magnet."}, "notes": ["In our tests HSE06's electronic permittivity was 5% below the measured one in MnO, and 7 to 25% below PBEsol+U's in four oxides.", "By symmetry, the optical modes are 7Ag + 5Bg, seen in Raman spectra alone; and 9Au + 12Bu, seen in infrared spectra alone.", "Only a few kinds of bond are examined in naming a mode's motion, so it may also stretch others.", "The lines are at their harmonic, transverse frequencies. Stability away from Γ wasn't calculated. Intensities are areas, averaged over directions and for a mole of the formula as it's written. A relative one has the largest as 100, and is null where symmetry forbids the line. Brackets give the direction of the field that is absorbed. Only the main shares of the kinetic energy are given.", "The remaining notes are on the crystal's structure and ground state.", "In our tests on oxides, the gap in r²SCAN with a U missed measured ones by 0.5 eV on average, and was about as often too wide as too narrow.", "r²SCAN+U can choose the wrong magnetic order, or give one to a crystal that really has none.", "With a U, an order of the d orbitals can distort a crystal far more than it really does."], "caution": "Some of these results are doubtful; see the notes after them.", "values": {"infrared_active_lines": 21, "strongest_line_cm-1": 562, "its_intensity_km_per_mol": 1731, "total_intensity_km_per_mol": 8115, "highest_polar_longitudinal_frequency_cm-1": 710, "lines": [{"frequency_cm-1": 187, "symmetry": "Au (∥ b)", "relative_intensity": 2, "raman_active": false, "kinetic_energy": "Co 50%, As 35%, O 15%"}, {"frequency_cm-1": 192, "symmetry": "Bu (⊥ b)", "relative_intensity": 1, "raman_active": false, "kinetic_energy": "Co 44%, As 37%, O 19%"}, {"frequency_cm-1": 211, "symmetry": "Au (∥ b)", "relative_intensity": 1, "raman_active": false, "kinetic_energy": "Co 65%, O 27%"}, {"frequency_cm-1": 298, "symmetry": "Bu (⊥ b)", "relative_intensity": 24, "raman_active": false, "kinetic_energy": "Co 48%, As 35%, O 17%"}, {"frequency_cm-1": 305, "symmetry": "Au (∥ b)", "relative_intensity": 14, "raman_active": false, "kinetic_energy": "Co 83%, O 16%"}, {"frequency_cm-1": 332, "symmetry": "Bu (⊥ b)", "relative_intensity": 8, "raman_active": false, "kinetic_energy": "Co 52%, As 35%"}, {"frequency_cm-1": 361, "symmetry": "Au (∥ b)", "relative_intensity": 3, "raman_active": false, "kinetic_energy": "Co 47%, As 27%, O 26%"}, {"frequency_cm-1": 366, "symmetry": "Bu (⊥ b)", "relative_intensity": 12, "raman_active": false, "kinetic_energy": "Co 67%, O 22%"}, {"frequency_cm-1": 454, "symmetry": "Bu (⊥ b)", "relative_intensity": 94, "raman_active": false, "kinetic_energy": "O 60%, Co 27%", "motion": "stretches Co–O"}, {"frequency_cm-1": 464, "symmetry": "Ag", "relative_intensity": null, "raman_active": true, "kinetic_energy": "O 100%"}, {"frequency_cm-1": 470, "symmetry": "Ag", "relative_intensity": null, "raman_active": true, "kinetic_energy": "O 100%", "motion": "stretches Co–O"}, {"frequency_cm-1": 470, "symmetry": "Bg", "relative_intensity": null, "raman_active": true, "kinetic_energy": "O 100%", "motion": "stretches Co–O"}, {"frequency_cm-1": 475, "symmetry": "Bg", "relative_intensity": null, "raman_active": true, "kinetic_energy": "O 100%", "motion": "stretches Co–O"}, {"frequency_cm-1": 477, "symmetry": "Bu (⊥ b)", "relative_intensity": 63, "raman_active": false, "kinetic_energy": "O 61%, Co 30%"}, {"frequency_cm-1": 485, "symmetry": "Au (∥ b)", "relative_intensity": 62, "raman_active": false, "kinetic_energy": "O 67%, Co 33%", "motion": "stretches Co–O"}, {"frequency_cm-1": 487, "symmetry": "Bg", "relative_intensity": null, "raman_active": true, "kinetic_energy": "O 100%"}, {"frequency_cm-1": 489, "symmetry": "Ag", "relative_intensity": null, "raman_active": true, "kinetic_energy": "O 100%"}, {"frequency_cm-1": 524, "symmetry": "Bu (⊥ b)", "relative_intensity": 15, "raman_active": false, "kinetic_energy": "O 72%, Co 27%", "motion": "stretches Co–O"}, {"frequency_cm-1": 530, "symmetry": "Ag", "relative_intensity": null, "raman_active": true, "kinetic_energy": "O 100%", "motion": "stretches As–O"}, {"frequency_cm-1": 537, "symmetry": "Bg", "relative_intensity": null, "raman_active": true, "kinetic_energy": "O 100%"}, {"frequency_cm-1": 551, "symmetry": "Au (∥ b)", "relative_intensity": 0, "raman_active": false, "kinetic_energy": "O 72%, Co 28%", "motion": "stretches Co–O"}, {"frequency_cm-1": 557, "symmetry": "Bu (⊥ b)", "relative_intensity": 28, "raman_active": false, "kinetic_energy": "Co 53%, O 42%", "motion": "stretches Co–O"}, {"frequency_cm-1": 562, "symmetry": "Au (∥ b)", "relative_intensity": 100, "raman_active": false, "kinetic_energy": "O 77%, Co 23%", "motion": "stretches Co–O"}, {"frequency_cm-1": 585, "symmetry": "Au (∥ b)", "relative_intensity": 4, "raman_active": false, "kinetic_energy": "O 96%", "motion": "stretches As–O and Co–O"}, {"frequency_cm-1": 590, "symmetry": "Bu (⊥ b)", "relative_intensity": 7, "raman_active": false, "kinetic_energy": "O 93%", "motion": "stretches As–O and Co–O"}, {"frequency_cm-1": 604, "symmetry": "Ag", "relative_intensity": null, "raman_active": true, "kinetic_energy": "O 100%", "motion": "stretches Co–O"}, {"frequency_cm-1": 604, "symmetry": "Bg", "relative_intensity": null, "raman_active": true, "kinetic_energy": "O 100%", "motion": "stretches Co–O"}, {"frequency_cm-1": 610, "symmetry": "Ag", "relative_intensity": null, "raman_active": true, "kinetic_energy": "O 100%", "motion": "stretches Co–O"}, {"frequency_cm-1": 643, "symmetry": "Bu (⊥ b)", "relative_intensity": 5, "raman_active": false, "kinetic_energy": "O 72%, Co 25%", "motion": "stretches Co–O"}, {"frequency_cm-1": 653, "symmetry": "Au (∥ b)", "relative_intensity": 4, "raman_active": false, "kinetic_energy": "O 70%, Co 23%", "motion": "stretches Co–O"}, {"frequency_cm-1": 662, "symmetry": "Ag", "relative_intensity": null, "raman_active": true, "kinetic_energy": "O 100%", "motion": "stretches As–O"}, {"frequency_cm-1": 670, "symmetry": "Bu (⊥ b)", "relative_intensity": 14, "raman_active": false, "kinetic_energy": "O 69%, Co 26%", "motion": "stretches Co–O"}, {"frequency_cm-1": 687, "symmetry": "Bu (⊥ b)", "relative_intensity": 7, "raman_active": false, "kinetic_energy": "O 92%", "motion": "stretches As–O"}]}, "structure": {"cell": {"a": 9.64, "b": 5.616, "c": 5.621, "beta": 125.65}, "sites": [["Co", "2a", 0, 0, 0], ["Co", "4e", 0.25, 0.25, 0], ["As", "2c", 0, 0, 0.5], ["O", "4i", 0.2351, 0, 0.7544], ["O", "4i", 0.2412, 0, 0.2043], ["O", "8j", 0.012, 0.2224, 0.7547]], "relaxed_in": "r²SCAN+U (U = 2.3 eV on Co)", "starting_structure": "a calculated one, made by putting other elements into a structure from the Materials Project or the Crystallography Open Database and relaxing it with the learned potential PET-OMat"}, "ground_state": {"method": "r²SCAN+U", "program": "dft", "energy_above_hull_meV_per_atom": 139, "magnetic_order": "antiferromagnetic"}, "notes_on_the_results": {"notes": ["The second strongest line, at 454 cm⁻¹, is 94% as strong as the strongest, so a small error could make them change places.", "The Born charges, as means over directions and each element's atoms, are 2.90 for Co, 4.62 for As and −1.67 for O. A line's dipole needn't follow from the mean Born charges, since their principal values run from 0.72 to 6.21 for Co, from 2.28 to 7.98 for As and from −2.73 to −0.45 for O.", "The remaining notes are on the crystal's structure and ground state.", "The crystal's relaxation began in space group R-3m with 12 atoms in the primitive cell, and didn't keep that symmetry."]}, "run_times": {"this_property": ["r²SCAN+U finite-difference Γ-point phonons with their ground state (24 atoms, 75 k-points, spin-polarised): 40 min on 16 vCPUs (Intel Xeon).", "r²SCAN+U single point with Berry-phase polarisation, 22 runs (24 atoms, 100 k-points, spin-polarised): 27 s to 1.8 min each on 16 vCPUs, summing to 29 min.", "HSE06 single point, with its SCF unconverged (24 atoms, 24 k-points, spin-polarised): 2.2 min on 16 vCPUs (Intel Xeon).", "HSE06 single point (24 atoms, 24 k-points, spin-polarised): 27 min on 16 vCPUs (Intel Xeon).", "HSE06 DFPT permittivity and Born charges with their ground state (24 atoms, 24 k-points, further k-points of its own for the field's response, spin-polarised): 9.8 min on 32 vCPUs (Intel Xeon).", "Together these used 31 vCPU-hours."]}}